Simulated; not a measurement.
{"formula": "Sr3BiP", "space_group": "Pnma", "property": "surface energy and band edges", "of": {"face": "(0 1 0)", "terminations": ["Sr, with P at 0.61 Å beneath it as cut", "SrBi, with Sr at 2.20 Å beneath it as cut"]}, "method": {"name": "r²SCAN+rVV10 on a slab", "program": "dft"}, "notes": ["The cut breaks 9.2 Sr–Bi (3.39 to 3.96 Å) and 3.1 Sr–P (2.96 Å) bonds per nm², for the two new faces together.", "The slab's two sides differ, so its energy and stress are their means, and any pair of numbers is in the order of the terminations.", "The slab is bare and stoichiometric. A learned potential (PET-OMat) chose its cut.", "The values leave out spin–orbit coupling.", "The remaining notes are on the crystal's structure and ground state.", "Without spin–orbit coupling, the gap in r²SCAN+rVV10 of a compound of Pb, Bi or Po can be far wider than the real one, as it is in PbTe and Bi₂Te₃.", "With spin–orbit coupling a gap in r²SCAN+rVV10 is usually too narrow, so it needn't be nearer the real one than the gap without."], "caution": "Some of these results are doubtful; see the notes after them.", "structure": {"cell": {"a": 8.311, "b": 11.267, "c": 7.872}, "sites": [["Sr", "4c", 0.043, 0.25, 0.1076], ["Sr", "8d", 0.1959, 0.0546, 0.6923], ["Bi", "4c", 0.4317, 0.25, 0.9802], ["P", "4a", 0, 0, 0]], "relaxed_in": "r²SCAN+rVV10", "starting_structure": "a guess, made by putting other elements into another crystal's structure, and relaxing or resizing it with learned potentials", "slab": {"atoms": 40, "thickness_A": 22.5, "surface_cell": {"a": 7.87, "b": 8.31, "gamma": 90.0}}}, "values": {"mean_surface_energy_J_per_m2": null, "ionisation_energy_eV": null, "electron_affinity_eV": null}, "ground_state": {"method": "r²SCAN+rVV10", "program": "dft", "energy_above_hull_meV_per_atom": 0, "magnetic_order": "none"}, "notes_on_the_results": {"notes": ["As cut, the slab has an electric field inside, from a polar cut or from charge that passes between its sides, and it wasn't relaxed. Another termination of this face needn't have one. Such a field tilts a slab's levels, and makes its energy depend on its thickness. So its figures are unreliable, and none is given as a value."], "on_the_method": {"known_error": "None applies, since it gives no value."}}, "run_times": {"this_property": ["The learned potential PET-OMat, first guess at the structure, which DFT may not use (20 atoms): 5 s on 4 vCPUs (AMD EPYC).", "The learned potential PET-OMat, screening and relaxations of candidate slabs, 3 runs (at most 128 atoms): from 28 s (1 face) to 6.8 min (13 faces) on 16 vCPUs (AMD EPYC), summing to 8.2 min.", "r²SCAN+rVV10 relaxation in a fixed cell, 6 runs (cell with vacuum): from 26 s (20 atoms, 6 k-points, 5 steps) to 1.7 min (60 atoms, 6 k-points, 6 steps) on 16 vCPUs (Intel Xeon), summing to 5.8 min.", "r²SCAN+rVV10 single point, 14 runs: from 11 s (20 atoms, 60 k-points) to 1.9 min (60 atoms, 12 k-points, cell with vacuum) on 16 vCPUs, summing to 11 min.", "r²SCAN+rVV10 single point, 2 runs (20 atoms): 29 s (3×3×3 k-mesh) and 32 s (6 k-points, cell with vacuum) on 4 vCPUs (Intel Xeon).", "r²SCAN+rVV10 single point with band energies, 3 runs (cell with vacuum): from 2.7 min (40 atoms, 16 k-points, bands at 16 k-points) to 4.6 min (60 atoms, 12 k-points, bands at 14 k-points) on 16 vCPUs (Intel Xeon), summing to 11 min.", "r²SCAN+rVV10 single point with band energies, 2 runs (20 atoms, bands at 1 k-point): 26 s (12 k-points) and 36 s (24 k-points) on 4 vCPUs (Intel Xeon).", "HSE06 single point (20 atoms, 3×3×3 k-mesh): 25 s on 32 vCPUs (Intel Xeon).", "HSE06 single point, 3 runs (cell with vacuum): from 92 s (20 atoms, 6 k-points) to 3.1 min (40 atoms, 6 k-points) on 16 vCPUs (Intel Xeon), summing to 7.2 min.", "Together these used 12 vCPU-hours.", "These runs were for 4 cuts of its faces together."]}}